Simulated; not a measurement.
{"material": "amorphous Al₅₄Si₄₆ oxynitride with 49% N", "nominal_atomic_percent": {"Al": 22.6, "N": 28.49, "O": 29.66, "Si": 19.25}, "how_its_cells_were_made": "The learned potential PET-MAD-S 1.6 cooled 6 melts of about 98 atoms (starting temperature 3800 to 4300 K) at 84 to 94 K/ps, with its pressure corrected to DFT's, to 45% of their starting temperature, and then to 300 K in a few ps. VASP, in r²SCAN+rVV10 without spin, then relaxed each glass's atoms and volume at 0 K. Springs kept the hot anions from pairing. So fast a quench leaves more disorder than a real glass has, and the composition may really crystallise or unmix.", "cell": "Number 3 of 6. One cell's values scatter about the glass's.", "atoms_in_the_cell": {"Al": 22, "N": 28, "O": 29, "Si": 19}, "structure": {"method": "A learned potential's quench, last relaxed in r²SCAN+rVV10 by our DFT code.", "cubic_cell_side_angstrom": 10.463, "positions_angstrom": {"Al": [[9.8, 5.17, 3.91], [8.16, 2.47, 7.72], [2.87, 7.21, 2.0], [9.49, 5.48, 8.26], [5.16, 8.38, 3.14], [3.13, 7.89, 6.85], [0.45, 5.46, 0.72], [4.94, 1.71, 9.28], [4.11, 4.19, 8.87], [3.52, 2.48, 1.33], [0.22, 3.08, 9.4], [6.92, 5.27, 8.66], [5.55, 2.74, 6.88], [3.9, 0.1, 2.43], [8.22, 8.22, 7.23], [8.23, 2.72, 2.59], [6.02, 9.81, 0.49], [6.82, 10.46, 8.51], [10.17, 10.45, 6.21], [5.65, 2.39, 3.83], [5.81, 6.72, 0.84], [7.05, 10.19, 3.5]], "N": [[4.89, 1.86, 5.42], [5.79, 6.77, 2.66], [5.74, 9.89, 2.23], [3.07, 0.71, 0.94], [4.76, 3.16, 0.04], [9.97, 8.72, 6.78], [9.07, 1.42, 6.41], [3.06, 0.24, 4.04], [1.85, 7.13, 5.85], [8.08, 6.79, 8.56], [2.36, 0.47, 8.7], [10.06, 7.23, 4.39], [6.39, 3.93, 2.64], [7.38, 1.52, 3.83], [6.51, 1.79, 8.24], [5.46, 4.72, 7.6], [2.05, 1.22, 6.07], [1.56, 7.07, 0.56], [10.44, 4.85, 9.64], [6.44, 5.29, 10.46], [8.38, 8.92, 3.53], [4.02, 9.75, 6.71], [3.82, 2.57, 8.0], [4.81, 7.28, 6.37], [3.05, 8.18, 8.68], [0.25, 10.27, 4.46], [10.45, 4.64, 2.26], [5.08, 10.23, 9.38]], "O": [[5.79, 9.2, 4.63], [8.24, 9.31, 8.84], [6.72, 9.37, 7.05], [9.0, 3.44, 4.15], [5.93, 5.19, 4.95], [9.44, 7.83, 0.32], [2.8, 6.23, 3.38], [4.06, 7.01, 0.55], [10.06, 5.95, 6.69], [2.57, 3.79, 2.01], [3.5, 5.03, 5.71], [6.75, 8.14, 0.18], [3.0, 5.47, 9.18], [9.21, 1.53, 1.63], [9.16, 2.01, 9.32], [1.11, 2.23, 3.53], [7.21, 3.09, 6.07], [8.25, 4.2, 8.14], [8.07, 5.91, 3.66], [1.02, 2.84, 7.9], [1.16, 4.66, 4.48], [7.49, 2.9, 0.73], [4.63, 1.87, 2.55], [0.76, 9.81, 10.45], [3.53, 8.67, 2.56], [7.35, 0.41, 10.46], [1.1, 2.1, 0.06], [7.59, 7.38, 5.77], [0.51, 8.68, 2.3]], "Si": [[0.18, 7.33, 6.06], [3.67, 0.71, 5.54], [2.27, 1.88, 7.64], [1.27, 3.73, 2.96], [5.45, 8.81, 6.18], [0.45, 8.44, 0.71], [2.9, 6.94, 9.8], [6.15, 3.86, 0.85], [4.98, 5.6, 6.2], [1.55, 0.9, 4.39], [6.43, 5.44, 3.44], [8.16, 7.97, 9.77], [8.32, 7.44, 4.36], [8.26, 2.26, 5.16], [1.8, 0.65, 10.34], [3.62, 9.79, 8.51], [8.41, 1.6, 0.25], [2.34, 5.81, 4.87], [10.11, 8.94, 3.64]]}}, "density": {"method": "The volume that VASP's r²SCAN+rVV10 gave after the learned potential's quench.", "known_error": "It was 4% from the measured density (root mean square) in 45 oxide glasses and dense films.", "g_per_cm3": 2.88}, "thermal_conductivity": {"method": "Calculated by the harmonic theory of Allen and Feldman, in r²SCAN+rVV10 without spin, by our plane-wave PAW DFT code. That relaxed the cell's atoms again at its volume, to 0.003 eV/Å, and found its force constants by perturbation theory, at 500 eV and Γ. They were interpolated to 4×4×4 wavevectors, with the long-ranged forces of the Born charges. A mode's diffusivity sums its couplings to the others by the heat flux, and we gave that sum's delta function a Gaussian's standard deviation of 1.7 meV, which is four spacings of the lower half of the modes. The modes have Bose–Einstein statistics, and the structure is frozen at every temperature. Anharmonicity, the long free paths of sound waves, any electrons' heat and a film's interfaces are left out.", "known_error": "It usually reads low, and it failed its check on films. For about 55 bulk oxide glasses at room temperature, it gave a median 0.8 of the measured value, and 0.65 to 1.1 for eight in ten. About a quarter of those were measured as diffusivities, which we multiplied by our own heat capacities. For 19 oxide and nitride films the median was 0.8 too, but that range was 0.5 to 1.6, and it predicted the changes between one laboratory's films no better than assuming none. In–Zn and In–Ga–Zn oxides read 0.45 to 0.75, and no oxide of Hf or Zr could be checked. Other temperatures are nearly unchecked, and the cold values can be much lower still, as Si₃N₄'s was at 100 K.", "cautions": ["Some of these results are doubtful; see the notes after them."], "at_300_k_w_per_m_k": 1.28, "along_x_y_and_z_at_300_k_w_per_m_k": [1.16, 1.32, 1.35], "by_temperature_w_per_m_k": {"100 K": 0.503, "150 K": 0.788, "200 K": 1.0, "250 K": 1.16, "300 K": 1.28, "400 K": 1.43, "500 K": 1.53, "600 K": 1.59}, "notes_on_the_results": {"cautions": ["In this cell, halving or doubling the Gaussian changes the value at 100 K by 11%."]}}, "dielectric_response": {"method": "Perturbation theory in r²SCAN+rVV10 by our DFT code, on a shifted 2×2×2 mesh, with the ions' part from the harmonic modes at Γ. One soft mode can dominate that part in a cell.", "known_error": "These weren't themselves checked against measurements. In 356 oxide cells both constants were a median 2% above those of a method in VASP, whose static constant erred by about 25% against measured oxides. That one was 1.6 to 1.8 times too high for five of nine films with much La or Zr, and only 0.4 to 0.6 of the four highest measured constants, those of Nb₂O₅, SrTa₂O₆, LaLuO₃ and a bismuth borate.", "electronic_dielectric_constant": 3.27, "static_dielectric_constant": 7.53, "mean_born_charges_e": {"Al": 2.69, "N": -2.26, "O": -1.94, "Si": 3.17}}, "run_times": ["r²SCAN+rVV10 relaxation, perturbation theory with a field and Allen–Feldman sums in our DFT code (98 atoms): 320 s on 16 vCPUs (AMD EPYC)."]}